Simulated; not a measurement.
{"formula": "CsGdMgTe3", "space_group": "Cmcm", "property": "band gap", "method": {"name": "HSE06, without phonons or spin–orbit coupling, but for the values that name the coupling", "program": "dft", "known_error": "In our tests on 150 semiconductors to which it gave 1 to 4 eV, HSE06 missed the measured gap by 0.3 eV on average, and was up to about 1 eV too narrow in ionic ones."}, "notes": ["Whether the gap is direct is judged in the zone of the magnetic cell, which is twice as large as the crystal's primitive cell and folds its bands.", "That is with the moments along c, and is only an estimate, since a magnet's band edges may be other states in the two methods.", "The remaining notes are on the crystal's structure and ground state.", "r²SCAN+rVV10 can choose the wrong magnetic order, or give one to a crystal that really has none."], "caution": "The crystal's structure or ground state is in some doubt; see the notes after the results.", "values": {"band_gap_eV": 2.39, "gap_type": "indirect", "least_direct_gap_eV": 2.52, "band_gap_with_spin_orbit_eV": 2.04}, "structure": {"cell": {"a": 4.534, "b": 16.693, "c": 11.898}, "sites": [["Cs", "4c", 0, 0.2558, 0.25], ["Gd", "4a", 0, 0, 0], ["Mg", "4c", 0, 0.5395, 0.25], ["Te", "4c", 0, 0.9397, 0.25], ["Te", "8f", 0, 0.3758, 0.5515]], "relaxed_in": "r²SCAN+rVV10", "starting_structure": "a calculated one, made by putting other elements into a structure from the Materials Project or the Crystallography Open Database and relaxing it with the learned potential PET-OMat"}, "ground_state": {"method": "r²SCAN+rVV10", "program": "dft", "energy_above_hull_meV_per_atom": 0, "band_gap_eV": 1.98, "band_gap_with_spin_orbit_eV": 1.63, "magnetic_order": "antiferromagnetic"}, "notes_on_the_results": {"notes": ["The gap with spin–orbit coupling is HSE06's, less the 0.35 eV that the coupling takes from the gap in r²SCAN+rVV10 on this structure.", "The remaining notes are on the crystal's structure and ground state.", "The ground state's band edges weren't searched for again with spin–orbit coupling, so its gap with that may be too wide."]}, "run_times": {"this_property": ["HSE06 single point with band energies (24 atoms, 8 k-points, bands at 4 k-points, spin-polarised): 62 s on 32 vCPUs (Intel Xeon).", "PBEsol+U single point (24 atoms, 4 k-points, spin-polarised): 25 s on 4 vCPUs (Intel Xeon).", "HSE06 single point (24 atoms, 8 k-points, spin-polarised): 38 s on 32 vCPUs (Intel Xeon).", "Together these used 55 vCPU-minutes."]}}